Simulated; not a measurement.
{"formula": "Cr5Rh6Si", "space_group": "Immm", "property": "plasma frequency and Fermi velocity", "method": {"name": "r²SCAN", "program": "The DFT code and BoltzTraP2 26.3.1", "known_error": "In our tests on 28 metals, its plasma frequencies missed the measured ones by 13% in the median and were mostly too high, most of all in the magnets Fe and FeSn, at 1.7 and 2.6 times the measured."}, "notes": ["BoltzTraP2 interpolated the bands from 1980 irreducible k-points. The sums over the Fermi surface are at 300 K, without spin–orbit coupling. The plasma frequency is Drude's, unscreened. All electrons are taken to have one mean free path λ, which isn't calculated. Correlations that make electrons heavier are left out.", "These are the figures of the magnetic order that is given, and can change much with that order.", "The remaining notes are on the crystal's structure and ground state.", "r²SCAN can give a metal moments that are too large, or that the real one lacks, and can choose the wrong order.", "r²SCAN's large moments on Cr made several metals' volumes over 5% too large in our tests."], "structure": {"cell": {"a": 3.979, "b": 6.889, "c": 11.742}, "sites": [["Cr", "2a", 0, 0, 0], ["Cr", "4i", 0, 0, 0.3128], ["Cr", "4j", 0.5, 0, 0.1499], ["Rh", "4h", 0, 0.2112, 0.5], ["Rh", "8l", 0, 0.2715, 0.1652], ["Si", "2d", 0.5, 0, 0.5]], "relaxed_in": "r²SCAN", "starting_structure": "a calculated one from the Alexandria database"}, "values": {"plasma_frequency_eV": 2.67, "rms_fermi_velocity_1e5_m_per_s": 2.33, "resistivity_times_mean_free_path_1e-16_ohm_m2": 17.4, "lowest_plasma_frequency_eV": 1.84, "highest_plasma_frequency_eV": 3.12, "resistivity_times_mean_free_path_along_best_axis_1e-16_ohm_m2": 13.2, "resistivity_times_mean_free_path_along_worst_axis_1e-16_ohm_m2": 34.0}, "ground_state": {"method": "r²SCAN", "program": "dft", "energy_above_hull_meV_per_atom": 0, "magnetic_order": "antiferromagnetic"}, "notes_on_the_results": {"notes": ["The plasma frequency is 3.12 eV along b, 2.87 along a and 1.84 along c, with a root mean square of 2.67. On their own k-mesh, these sums have 0.67 states per eV and atom at the Fermi level.", "The resistivity times λ is 13.2 × 10⁻¹⁶ Ω m² along b, 14.9 along a and 34.0 along c, with a harmonic mean of 17.4."]}, "run_times": {"this_property": ["r²SCAN single point with band energies, 23 runs (24 atoms, 270 k-points, spin-polarised): from 52 s (bands at 54 k-points) to 2.1 min (bands at 248 k-points) on 16 vCPUs (AMD EPYC), summing to 36 min.", "BoltzTraP2, band interpolation and Boltzmann transport, 5 runs (24 atoms, 30 bands): from 5 s (54 irreducible k-points) to 39 s (1,980 irreducible k-points) on 4 vCPUs (AMD EPYC), summing to 68 s.", "Together these used 9.8 vCPU-hours."]}}